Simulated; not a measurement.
{"material": "amorphous Nb₅₇La₄₃ oxide", "nominal_atomic_percent": {"La": 14.01, "Nb": 18.57, "O": 67.43}, "how_its_cells_were_made": "The learned potential PET-MAD-S 1.6 cooled 6 melts of about 98 atoms (starting temperature 3500 to 4300 K) at 78 to 94 K/ps, with its pressure corrected to DFT's, to 45% of their starting temperature, and then to 300 K in a few ps. VASP, in r²SCAN+rVV10 without spin, then relaxed each glass's atoms and volume at 0 K. Springs kept the hot anions from pairing. So fast a quench leaves more disorder than a real glass has, and the composition may really crystallise or unmix.", "cell": "Number 6 of 6. One cell's values scatter about the glass's.", "atoms_in_the_cell": {"La": 14, "Nb": 18, "O": 66}, "structure": {"method": "A learned potential's quench, last relaxed in r²SCAN+rVV10 by our DFT code.", "cubic_cell_side_angstrom": 11.338, "positions_angstrom": {"La": [[6.95, 3.59, 7.07], [8.89, 0.73, 9.03], [4.51, 6.8, 6.82], [6.07, 1.06, 3.94], [2.48, 2.08, 5.33], [9.65, 1.38, 5.17], [0.77, 9.62, 10.51], [6.44, 8.09, 2.61], [3.07, 4.92, 10.48], [8.72, 6.69, 5.84], [3.9, 2.04, 1.09], [0.7, 4.13, 2.17], [10.13, 5.62, 10.52], [11.06, 8.37, 2.48]], "Nb": [[5.54, 0.57, 7.47], [0.59, 2.32, 10.69], [8.9, 5.49, 2.65], [5.41, 4.83, 3.98], [3.38, 9.11, 1.25], [2.18, 5.96, 4.68], [8.54, 2.11, 1.37], [1.32, 0.35, 2.51], [1.02, 6.89, 8.05], [4.97, 9.57, 9.89], [10.47, 9.39, 7.3], [6.61, 11.0, 0.74], [1.71, 9.64, 5.35], [8.64, 8.9, 10.68], [6.46, 6.23, 9.25], [6.31, 5.04, 0.65], [7.21, 9.78, 5.89], [10.56, 3.6, 7.59]], "O": [[6.47, 1.5, 1.5], [8.13, 10.68, 4.64], [7.49, 4.9, 10.15], [10.2, 11.2, 7.07], [7.93, 9.4, 1.09], [9.79, 9.73, 9.3], [7.06, 10.05, 10.15], [5.03, 5.16, 8.66], [7.28, 10.94, 7.5], [10.46, 2.95, 9.42], [2.86, 4.17, 1.23], [0.46, 1.23, 3.9], [9.11, 2.3, 7.36], [2.3, 11.17, 6.1], [3.23, 9.16, 10.39], [2.58, 8.03, 5.74], [9.24, 4.75, 6.93], [7.25, 5.34, 4.07], [0.41, 7.2, 9.79], [9.84, 4.19, 3.56], [8.33, 0.65, 0.08], [0.88, 6.61, 3.56], [0.29, 2.78, 6.34], [10.4, 5.82, 1.51], [5.53, 10.74, 5.76], [6.51, 1.78, 8.53], [6.07, 10.5, 2.49], [0.2, 5.11, 8.4], [5.38, 5.7, 2.18], [5.21, 3.71, 0.0], [2.81, 6.83, 8.54], [6.98, 6.22, 7.41], [10.78, 7.35, 6.91], [0.09, 10.6, 1.6], [1.85, 5.66, 6.46], [4.44, 10.83, 8.53], [7.73, 6.43, 1.27], [5.1, 0.09, 11.05], [0.67, 4.36, 11.08], [5.43, 6.39, 10.95], [10.22, 8.37, 0.23], [7.42, 2.22, 5.31], [4.71, 1.84, 6.38], [1.75, 8.2, 1.04], [5.29, 9.01, 0.47], [0.91, 9.09, 8.0], [7.8, 3.93, 1.57], [8.79, 1.34, 2.95], [2.14, 4.18, 4.14], [9.13, 7.19, 3.52], [8.2, 7.35, 9.83], [2.33, 2.55, 10.1], [4.05, 6.26, 4.37], [10.2, 2.68, 0.74], [8.65, 8.81, 6.87], [5.04, 3.16, 3.34], [6.59, 8.13, 5.19], [3.07, 1.15, 3.28], [4.11, 8.46, 2.77], [1.74, 9.88, 3.51], [5.19, 4.63, 5.85], [5.52, 8.1, 8.8], [0.1, 0.59, 10.16], [11.16, 9.47, 5.38], [1.3, 1.83, 1.2], [2.8, 10.89, 1.2]]}}, "density": {"method": "The volume that VASP's r²SCAN+rVV10 gave after the learned potential's quench.", "known_error": "It was 4% from the measured density (root mean square) in 45 oxide glasses and dense films.", "g_per_cm3": 5.32}, "thermal_conductivity": {"method": "Calculated by the harmonic theory of Allen and Feldman, in r²SCAN+rVV10 without spin, by our plane-wave PAW DFT code. That relaxed the cell's atoms again at its volume, to 0.003 eV/Å, and found its force constants by perturbation theory, at 500 eV and Γ. They were interpolated to 4×4×4 wavevectors, with the long-ranged forces of the Born charges. A mode's diffusivity sums its couplings to the others by the heat flux, and we gave that sum's delta function a Gaussian's standard deviation of 1 meV, which is four spacings of the lower half of the modes. The modes have Bose–Einstein statistics, and the structure is frozen at every temperature. Anharmonicity, the long free paths of sound waves, any electrons' heat and a film's interfaces are left out.", "known_error": "It usually reads low, and it failed its check on films. For about 55 bulk oxide glasses at room temperature, it gave a median 0.8 of the measured value, and 0.65 to 1.1 for eight in ten. About a quarter of those were measured as diffusivities, which we multiplied by our own heat capacities. For 19 oxide and nitride films the median was 0.8 too, but that range was 0.5 to 1.6, and it predicted the changes between one laboratory's films no better than assuming none. In–Zn and In–Ga–Zn oxides read 0.45 to 0.75, and no oxide of Hf or Zr could be checked. Other temperatures are nearly unchecked, and the cold values can be much lower still, as Si₃N₄'s was at 100 K.", "at_300_k_w_per_m_k": 0.65, "along_x_y_and_z_at_300_k_w_per_m_k": [0.62, 0.663, 0.668], "by_temperature_w_per_m_k": {"100 K": 0.36, "150 K": 0.474, "200 K": 0.553, "250 K": 0.61, "300 K": 0.65, "400 K": 0.702, "500 K": 0.731, "600 K": 0.749}}, "dielectric_response": {"method": "Perturbation theory in r²SCAN+rVV10 by our DFT code, on a shifted 2×2×2 mesh, with the ions' part from the harmonic modes at Γ. One soft mode can dominate that part in a cell.", "known_error": "These weren't themselves checked against measurements. In 356 oxide cells both constants were a median 2% above those of a method in VASP, whose static constant erred by about 25% against measured oxides. That one was 1.6 to 1.8 times too high for five of nine films with much La or Zr, and only 0.4 to 0.6 of the four highest measured constants, those of Nb₂O₅, SrTa₂O₆, LaLuO₃ and a bismuth borate.", "electronic_dielectric_constant": 4.29, "static_dielectric_constant": 23.7, "mean_born_charges_e": {"La": 4.37, "Nb": 5.46, "O": -2.42}}, "run_times": ["r²SCAN+rVV10 relaxation, perturbation theory with a field and Allen–Feldman sums in our DFT code (98 atoms): 651 s on 16 vCPUs (AMD EPYC)."]}